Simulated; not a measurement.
{"property": "energy of a planar fault in a random alloy", "host": "GaAs", "host_structure": "zinc-blende", "alloy": "Ga(1−x)In(x)As at x = 0.167", "fault": "intrinsic stacking fault on (1 1 1)", "series": ["The intrinsic stacking fault on (1 1 1) in zinc-blende Ga(1−x)In(x)As"], "definition": "The energy is the excess over the same cell before it slips, for each unit of area. It's the mean over six planes, each slipped in turn in its three directions, with no atoms changing places, and so with no segregation. The alloy is taken as random, in the host's structure, and needn't be stable so.", "method": "r²SCAN, with plane waves and PAW, in a leaning periodic cell of 144 atoms with no vacuum, and one fault in its 20 Å. The cell is a special quasirandom one of our own making, with as many guests in each plane, annealed so that their pairs, and the changes in those on slipping, are near a random alloy's. Its volume and atoms were relaxed. After each slip the atoms and the cell's height relaxed again. The plane waves faded out smoothly about a cutoff of 390 eV, with Gaussian smearing of 0.02 eV, and energies are taken to zero width. It was relaxed on 2×2×1 k-points, and its energy is on 3×3×1. The DFT code's search for lower electronic states ran on each final structure, and included magnetic ones. HSE06 and PBEsol repeated every slip as single points on r²SCAN's structures, at 300 and 300 eV. The structures were scaled by 0.999 for PBEsol, which brings the pure host to that functional's own volume. HSE06 took the coarser mesh, and its energies add r²SCAN's change from that to the finer one. There is no spin–orbit coupling, and no vibration or temperature. r²SCAN took 3 such cells, from different seeds, and the energy is their mean. The other methods took the first alone, and add r²SCAN's change from that to the mean. The details below are the first's.", "known_errors": "The changes from the pure host missed their check against six measured alloys, of Cu, Ag, Ni and Ge. All fell, as measured, but five fell too far, and the median error was 91% (19 mJ/m²). In Cu that can take the energy below zero, where the measured ones stay positive. The one semiconductor was GeSi, whose measured change is within its own error. Real alloys needn't be random. Denser k-meshes moved three metallic alloys' energies by about 2 mJ/m² or less, which is up to a third of a small one. Six pure metals in this short cell were within 3 mJ/m² of their own records, which is 16% for Ag. Dilute cells from different seeds can be alike, and then understate the error.", "fault_energy_mJ_per_m2": {"r2SCAN": 46.0, "HSE06": 39.6, "PBEsol": 42.8}, "agreement": "The methods agree on the sign. They span 6.4, or 15% of their mean size.", "by_cell_r2SCAN_mJ_per_m2": [46.2, 45.8, 45.9], "by_slip_mJ_per_m2": {"r2SCAN": [43.7, 42.4, 45.6, 44.5, 46.2, 47.6, 50.1, 44.6, 49.8, 48.4, 45.2, 41.7, 49.8, 46.6, 45.9, 47.6, 46.2, 46.3], "HSE06": [37.5, 36.2, 39.2, 38.2, 39.8, 41.2, 43.4, 38.1, 43.2, 41.9, 38.7, 35.5, 43.2, 40.3, 39.5, 41.0, 39.8, 39.7], "PBEsol": [40.8, 39.6, 42.6, 41.4, 43.0, 44.2, 46.5, 41.4, 46.2, 45.2, 42.2, 39.1, 46.4, 43.4, 42.6, 44.3, 42.9, 43.1]}, "standard_deviation_of_single_slips_r2SCAN_mJ_per_m2": 2.4, "at_the_fault_r2SCAN": {"on_the_coarser_mesh_mJ_per_m2": 46.3, "expansion_along_the_normal_ang": 0.031, "bonds_across_a_plane": {"As–Ga": {"count": 30.0, "mean_ang": 2.465}, "As–In": {"count": 6.0, "mean_ang": 2.613}}}, "before_the_slip_r2SCAN": {"a_ang": 5.741, "a_over_the_host's": 1.0129, "bonds_in_the_cell": {"As–Ga": {"count": 240.0, "mean_ang": 2.463}, "As–In": {"count": 48.0, "mean_ang": 2.608}}, "mean_bader_charges_e": {"Ga": 0.77, "In": 0.83, "As": -0.78}, "cell_ang": [[12.178, -7.031, 0.0], [0.0, 14.062, 0.0], [0.0, 0.0, 19.887]], "atoms_ang": ["Ga 2.003 1.181 0.388", "In 4.030 4.670 0.426", "Ga 6.078 1.152 0.440", "Ga 8.172 4.657 0.414", "Ga 10.142 1.169 0.424", "Ga -0.010 11.738 0.371", "Ga 2.002 8.218 0.370", "Ga 4.054 -2.321 0.423", "In 6.110 8.208 0.435", "Ga 8.149 -2.330 0.485", "Ga 10.176 -5.848 0.397", "Ga -0.055 4.702 0.408", "As 2.023 1.330 2.853", "As 4.078 4.703 3.039", "As 6.028 1.155 2.903", "As 8.085 4.669 2.886", "As 10.028 1.110 2.879", "As -0.112 11.793 2.814", "As 2.165 8.140 2.831", "As 4.168 -2.419 2.870", "As 6.147 8.163 3.046", "As 8.138 -2.369 2.946", "As 10.153 -5.820 2.870", "As -0.008 4.751 2.877", "Ga 4.055 2.369 3.758", "Ga 6.111 5.838 3.806", "Ga 8.044 2.320 3.694", "Ga 10.072 5.903 3.659", "In 0.010 9.342 3.697", "In 2.056 -1.139 3.716", "Ga 4.122 9.339 3.743", "Ga 6.117 -1.185 3.734", "Ga 8.156 -4.688 3.763", "Ga 10.135 -1.185 3.742", "Ga -0.017 2.429 3.681", "Ga 2.038 5.857 3.753", "As 4.029 2.334 6.221", "As 6.090 5.839 6.264", "As 7.972 2.255 6.154", "As 10.033 5.919 6.108", "As 0.105 9.306 6.295", "As 2.134 -1.254 6.317", "As 4.114 9.348 6.211", "As 6.093 -1.198 6.216", "As 8.157 -4.669 6.220", "As 10.154 -1.143 6.216", "As 0.008 2.515 6.143", "As 2.050 5.877 6.226", "In -0.007 0.061 7.016", "Ga 2.046 3.554 7.039", "Ga 4.097 0.009 7.047", "Ga 6.045 3.498 7.055", "Ga 8.105 -0.038 7.029", "In 10.092 3.482 7.042", "Ga 0.025 6.987 7.073", "Ga 2.108 10.470 7.060", "Ga 4.074 7.030 7.041", "Ga 6.129 -3.532 7.017", "Ga 8.084 7.067 7.043", "Ga 10.152 -3.467 7.049", "As -0.016 0.122 9.610", "As 2.038 3.553 9.523", "As 4.054 0.122 9.490", "As 6.074 3.532 9.531", "As 8.114 -0.029 9.506", "As 10.003 3.439 9.645", "As -0.004 6.990 9.532", "As 2.038 10.400 9.485", "As 4.082 7.032 9.515", "As 6.224 -3.583 9.481", "As 8.142 7.037 9.512", "As 10.173 -3.500 9.527", "Ga 2.027 1.234 10.362", "Ga 4.062 4.714 10.332", "Ga 6.108 1.188 10.295", "Ga 8.061 4.730 10.362", "Ga 10.144 1.097 10.364", "In -0.018 11.703 10.416", "Ga 2.028 8.123 10.356", "In 4.099 -2.345 10.357", "Ga 6.117 8.180 10.353", "Ga 8.160 -2.352 10.354", "Ga 10.123 -5.816 10.380", "Ga 0.011 4.672 10.355", "As 1.923 1.100 12.822", "As 4.066 4.817 12.799", "As 6.090 1.062 12.727", "As 8.099 4.842 12.809", "As 10.279 1.070 12.820", "As -0.011 11.687 13.020", "As 2.028 8.197 12.826", "As 4.025 -2.359 12.962", "As 6.085 8.254 12.839", "As 8.134 -2.360 12.843", "As 10.133 -5.849 12.840", "As 0.031 4.645 12.820", "In 4.038 2.354 13.690", "Ga 6.079 5.939 13.679", "In 8.160 2.361 13.626", "Ga 10.147 5.894 13.696", "Ga 0.031 9.333 13.716", "Ga 2.006 -1.185 13.751", "Ga 4.031 9.355 13.659", "Ga 6.082 -1.204 13.629", "Ga 8.132 -4.692 13.655", "Ga 10.196 -1.239 13.653", "Ga -0.031 2.326 13.656", "Ga 2.012 5.874 13.653", "As 4.057 2.375 16.307", "As 6.083 5.888 16.159", "As 8.130 2.488 16.223", "As 10.169 5.864 16.162", "As -0.024 9.346 16.186", "As 2.011 -1.165 16.212", "As 3.928 9.307 16.107", "As 5.979 -1.071 16.062", "As 8.228 -4.750 16.115", "As 10.257 -1.249 16.115", "As 0.021 2.317 16.129", "As 2.017 5.833 16.126", "Ga -0.005 0.011 16.989", "Ga 1.991 3.520 16.976", "Ga 4.009 0.025 17.032", "Ga 6.093 3.567 17.027", "In 8.141 0.008 17.008", "Ga 10.174 3.549 17.008", "Ga 0.026 7.012 16.993", "Ga 1.985 10.540 16.997", "Ga 4.020 7.007 16.918", "In 6.075 -3.520 16.938", "Ga 8.151 7.000 16.969", "Ga 10.201 -3.552 16.979", "As 0.001 0.004 19.458", "As 1.885 3.475 19.425", "As 4.044 0.014 19.500", "As 6.192 3.466 19.472", "As 8.120 -0.010 19.611", "As 10.182 3.495 19.476", "As -0.026 7.031 19.471", "As 2.026 10.567 19.480", "As 3.962 7.090 19.353", "As 6.110 -3.375 19.536", "As 8.229 6.964 19.430", "As 10.122 -3.514 19.463"]}, "run_times": ["r²SCAN relaxation of the perfect crystal, in the DFT code (2 atoms): 9 s on 8 vCPUs (AMD EPYC).", "r²SCAN relaxation and single point of the perfect alloy, in the DFT code, 3 runs (144 atoms): 538 to 616 s each on 16 vCPUs (AMD EPYC).", "r²SCAN relaxation and single point of the alloy, slipped on one plane, in the DFT code, 54 runs (144 atoms): 453 to 851 s each on 16 vCPUs (AMD EPYC).", "HSE06 single points on r²SCAN's structures, in the DFT code (144 atoms): 254 s on one H200.", "PBEsol search for the perfect crystal's volume, in the DFT code (2 atoms): 3 s on 8 vCPUs (AMD EPYC).", "PBEsol single points on r²SCAN's structures, in the DFT code, 19 runs (144 atoms): 123 to 191 s each on 16 vCPUs (AMD EPYC)."]}